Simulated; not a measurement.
{"formula": "KNa4CuO2Se", "space_group": "P4/mmm", "property": "effective masses", "method": {"name": "r²SCAN without spin–orbit coupling or phonons, as the bare bands' conductivity masses, averaged over each edge's carriers at 300 K", "program": "The DFT code and BoltzTraP2 26.3.1", "known_error": "We have no test on bands as narrow as its holes', whose masses depend strongly on the functional, and whose real carriers often hop as small polarons, while in our tests the electrons' masses of 12 semiconductors were 8% off HSE06's."}, "notes": ["A carrier's mass is the harmonic mean over directions.", "The distance to the next band is the least at one k-point, among the states within 0.1 eV of the edge.", "The remaining notes are on the crystal's structure and ground state.", "r²SCAN binds monovalent Cu in oxides too weakly against divalent Cu and the metal, by about 0.1 eV for each Cu atom in our test against measurement. So it makes Cu₂O unstable against CuO and Cu, though the real one is stable.", "r²SCAN puts Cu's and Ag's filled d levels too high, so such a compound's gap is typically 0.6 to 1.1 eV too narrow, and can close."], "values": {"electron_mass_mₑ": 0.77, "electron_masses_by_direction_mₑ": {"in the ab plane": 1.1, "along c": 0.49}, "electron_density_of_states_mass_mₑ": 0.77, "effective_density_of_conduction_states_at_300_K_per_cm3": 1.7e+19, "conduction_bottom_at": "Γ", "distance_to_the_next_conduction_band_eV": 2.03, "hole_mass_mₑ": 7.4, "hole_masses_by_direction_mₑ": {"in the ab plane": 12, "along c": 4.2}, "hole_density_of_states_mass_mₑ": 9.3, "effective_density_of_valence_states_at_300_K_per_cm3": 7.1e+20, "valence_top_at": "Z", "distance_to_the_next_valence_band_eV": 0.0}, "structure": {"cell": {"a": 4.623, "c": 8.712}, "sites": [["K", "1a", 0, 0, 0], ["Na", "4i", 0, 0.5, 0.2541], ["Cu", "1b", 0, 0, 0.5], ["O", "2g", 0, 0, 0.2956], ["Se", "1c", 0.5, 0.5, 0]], "relaxed_in": "r²SCAN", "starting_structure": "a calculated one from the Open Quantum Materials Database"}, "ground_state": {"method": "r²SCAN", "program": "dft", "energy_above_hull_meV_per_atom": 20, "magnetic_order": "none"}, "notes_on_the_results": {"notes": ["Two bands meet at the valence top, to within 5 meV."]}, "run_times": {"this_property": ["r²SCAN single point with band energies, 2 runs (9 atoms, 75 k-points): 9 s (bands at 108 k-points) and 13 s (bands at 40 k-points) on 4 vCPUs (Intel Xeon).", "r²SCAN single point with band energies, 3 runs (9 atoms, 75 k-points): from 7 s (bands at 196 k-points) to 9 s (bands at 320 k-points) on 16 vCPUs (Intel Xeon), summing to 23 s.", "BoltzTraP2, band interpolation and Boltzmann transport (9 atoms, 3 bands, 304 irreducible k-points): 3 s on 4 vCPUs (AMD EPYC).", "Together these used 7.8 vCPU-minutes."]}}